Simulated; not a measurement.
{"formula": "Ba8AuZn2", "space_group": "C2/m", "property": "Mössbauer parameters", "of": {"nucleus": "197Au"}, "method": {"name": "r²SCAN", "program": "dft", "known_error": "In our tests on ten salts, and no alloy, its splittings missed the measured ones by 0.4 mm/s on average, and by as much where they were small."}, "notes": ["The parameters are for atoms at rest. They are calculated with harder PAW data than usual. Velocities are for the γ ray of 77.3 keV.", "The hyperfine field rests on the calculated magnetic order, leaves out its orbital and dipolar parts, which can be as large, and isn't given as a value. It has hardly been tested at this nucleus, and may be several times off.", "Spin–orbit coupling is left out, which can move the gradients at and beside Au. In our tests it moved some heavy elements' by next to nothing, and Bi's in Bi₂Se₃ by over half.", "The line was fitted to shifts from −1.47 to +2.45 mm/s, so one outside that range may be further off.", "The remaining notes are on the crystal's structure and ground state.", "r²SCAN can give a metal moments that are too large, or that the real one lacks, and can choose the wrong order."], "caution": "Some of these results are doubtful; see the notes after them.", "structure": {"cell": {"a": 21.247, "b": 5.84, "c": 7.992, "beta": 102.15}, "sites": [["Ba", "4i", 0.0887, 0, 0.4141], ["Ba", "4i", 0.1619, 0, 0.9685], ["Ba", "4i", 0.2854, 0, 0.668], ["Ba", "4i", 0.4591, 0, 0.1944], ["Au", "2a", 0, 0, 0], ["Zn", "4i", 0.3058, 0, 0.2634]], "relaxed_in": "r²SCAN", "starting_structure": "a calculated one from the Alexandria database"}, "values": {"sites": {"Au": {"isomer_shift_mm_per_s": null, "quadrupole_splitting_mm_per_s": null, "contact_hyperfine_field_T": null}}}, "ground_state": {"method": "r²SCAN", "program": "dft", "energy_above_hull_meV_per_atom": 60, "magnetic_order": "ferromagnetic", "kind_of_order_is_decided_in_this_method": false}, "notes_on_the_results": {"notes": ["At Au the isomer shift comes out as +6.68 mm/s.", "At Au the quadrupole splitting comes out as 0.39 mm/s in size. That isn't given as a value, since a coarser mesh of k-points changes it by 0.24 mm/s.", "At Au the calculation gives a contact hyperfine field of +12.0 T, counted as positive along the crystal's net spin moment.", "The isomer shift is against a source in Pt, from the density at the nucleus by a straight line that is fitted to the measured shifts of 12 sites. It misses those by nearly a fifth of their range, so the shift isn't given as a value.", "The remaining notes are on the crystal's structure and ground state.", "The magnetic order is undecided, since no order with opposed spins was tried."]}, "run_times": {"this_property": ["r²SCAN single point with electric field gradients (11 atoms, 392 k-points, spin-polarised, 800 eV cutoff): 22 min on 32 vCPUs (Intel Xeon).", "r²SCAN single point with electric field gradients (11 atoms, 200 k-points, spin-polarised, 800 eV cutoff): 8.0 min on 16 vCPUs (Intel Xeon).", "Together these used 14 vCPU-hours."]}}